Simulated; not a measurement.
{"formula": "TlAlThS4", "space_group": "P2_1/m", "property": "effective masses", "method": {"name": "r²SCAN+rVV10 without spin–orbit coupling or phonons, as the bare bands' conductivity masses, averaged over each edge's carriers at 300 K", "program": "The DFT code and BoltzTraP2 26.3.1", "known_error": "We have no test on the bands of thorium, whose masses depend strongly on the functional."}, "notes": ["A carrier's mass is the harmonic mean over directions.", "The distance to the next band is the least at one k-point, among the states within 0.1 eV of the edge.", "In reality an actinide's 5f bands are much changed by spin–orbit coupling and by correlation, which are left out, so the figures for any edge that is made of them are only a rough guide.", "Coordinates of k are in the reciprocal axes of the conventional cell.", "The remaining notes are on the crystal's structure and ground state.", "The gap in r²SCAN+rVV10 is typically 20 to 30% too narrow, by our tests."], "structure": {"cell": {"a": 6.574, "b": 6.549, "c": 8.689, "beta": 108.57}, "sites": [["Tl", "2e", 0.2297, 0.25, 0.4361], ["Al", "2e", 0.7178, 0.25, 0.8149], ["Th", "2e", 0.2659, 0.25, 0.9435], ["S", "2e", 0.921, 0.25, 0.6557], ["S", "2e", 0.9284, 0.25, 0.0765], ["S", "4f", 0.4874, 0.5086, 0.7862]], "relaxed_in": "r²SCAN+rVV10", "starting_structure": "a calculated one from the Alexandria database"}, "values": {"electron_mass_mₑ": 1.7, "electron_masses_by_direction_mₑ": {"along b": 1.1, "at 11° from a": 1.4, "at 11° from the normal to the ab plane": 5.6}, "electron_density_of_states_mass_mₑ": 1.9, "effective_density_of_conduction_states_at_300_K_per_cm3": 6.4e+19, "conduction_bottom_at": "zone-boundary point k = (0.5, 0, 0)", "distance_to_the_next_conduction_band_eV": 0.19, "hole_mass_mₑ": 0.76, "hole_masses_by_direction_mₑ": {"along b": 0.29, "at 2° from a": 2.3, "at 2° from the normal to the ab plane": 11}, "hole_density_of_states_mass_mₑ": 1.6, "effective_density_of_valence_states_at_300_K_per_cm3": 4.9e+19, "valence_top_at": "Γ", "distance_to_the_next_valence_band_eV": 0.15}, "ground_state": {"method": "r²SCAN+rVV10", "program": "dft", "energy_above_hull_meV_per_atom": 68, "magnetic_order": "none"}, "run_times": {"this_property": ["r²SCAN+rVV10 single point with band energies, 6 runs (14 atoms, 24 k-points): from 5 s (bands at 53 k-points) to 30 s (bands at 320 k-points) on 16 vCPUs, summing to 90 s.", "BoltzTraP2, band interpolation and Boltzmann transport (14 atoms, 7 bands, 815 irreducible k-points): 28 s on 4 vCPUs (AMD EPYC).", "Together these used 26 vCPU-minutes."]}}